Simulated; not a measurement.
{"formula": "Dy3Pt2Ga9", "space_group": "Immm", "property": "optical response and colour of a metal", "method": {"name": "r²SCAN", "program": "our DFT code", "known_error": "In our tests on 21 metals, its reflectance near 633 nm missed the measured one by 4 percentage points in the median, but by 19 to 28 in copper, TiN and AuAl₂, and in an earlier test by 38 in VN."}, "notes": ["The spectrum is that of independent particles, without local fields or spin–orbit coupling. The free electrons' damping isn't calculated, but taken as 0.1 eV. The transitions between bands are smeared by 0.1 eV, and their lifetimes, which would smooth peaks and dips, are left out.", "A reflectance is a flat surface's at normal incidence, and the colour is that of its mirror reflection in daylight. They and ε are means over polarisations. The film is free-standing and has that mean ε, and the sunlight is AM1.5G. The sphere is far smaller than the wavelength, and a value for a range is a mean over photon energy.", "The 4f electrons of Dy are held in the core, so every transition from or to them is missing.", "The lowest plasmon is taken as the first energy at which ε₁ rises through zero with an ε₂ under 2, or under 5 if that zero is sharp. The strongest peak of energy loss can lie far higher. Over 8 eV ε₁ often grazes zero, so the plasmon can be many eV wide, and another zero could have counted. Its energy hasn't been tested against measurement.", "The remaining notes are on the crystal's structure and ground state.", "Dy is calculated as trivalent, with its 4f electrons held in the core, so their moment and levels are left out. Its PAW file is pslibrary's, regenerated with an added f projector that was set by agreement with VASP.", "The ground state's values with spin–orbit coupling are our DFT code's without it, plus the changes that VASP finds in r²SCAN, since our DFT code can't add it with our PAW files that hold 4f electrons in the core."], "structure": {"cell": {"a": 4.176, "b": 9.956, "c": 12.224}, "sites": [["Dy", "2a", 0, 0, 0], ["Dy", "4i", 0, 0, 0.3233], ["Pt", "4h", 0, 0.2273, 0.5], ["Ga", "2d", 0.5, 0, 0.5], ["Ga", "8l", 0, 0.2795, 0.1297], ["Ga", "8l", 0, 0.3751, 0.3315]], "relaxed_in": "r²SCAN", "starting_structure": "a calculated one from the Materials Project"}, "values": {"unscreened_plasma_energy_of_free_electrons_eV": 4.07, "least_unscreened_plasma_energy_over_polarisations_eV": 2.8, "polarisation_of_plasmon_and_onset": "along a", "lowest_plasmon_eV": 14.85, "interband_onset_eV": null, "reflectance_percent": {"450 nm": 56, "550 nm": 56, "633 nm": 57, "650 nm": 57}, "permittivity_at_633_nm": {"ε1": 3.8, "ε2": 24}, "interband_ε2": {"0.5 eV": 33, "0.75 eV": 29, "1 eV": 33, "1.25 eV": 31, "1.5 eV": 29, "2 eV": 24, "3 eV": 18, "5 eV": 9.3}, "colour_CIELAB": {"L*": 80, "a*": 1, "b*": 0, "C*": 1}, "sunlight_absorbed_by_an_opaque_piece_percent": 42, "daylight_through_a_10_nm_film_percent": 18, "width_of_hyperbolic_range_eV": 0.0, "absorption_of_a_small_sphere_in_water_um2_per_um3": {"400 to 700 nm": 12, "700 to 1350 nm": 4.3}, "mean_interband_ε2_from_800_to_2500_nm": 30}, "ground_state": {"method": "r²SCAN", "program": "our DFT code", "energy_above_hull_meV_per_atom": 13, "magnetic_order_without_4f_moments": "none"}, "notes_on_the_results": {"notes": ["The free electrons' plasma energy is 4.07 eV (4.7 along a, 4.5 along b and 2.8 along c). The plasmon is given for light polarised along a, where the crystal conducts best. That polarisation's ε₁ first rises through zero at 1.03 eV, but with an ε₂ of 23 that is too damped to count as a plasmon. The lowest zero that is sharp, or has little loss, is the plasmon at 14.85 eV.", "For light polarised along a, the ε₂ of the transitions between bands is already over 1 at 0.3 eV, the lowest energy that is looked at, so no onset is given. A clear window, in which it stays under 1 just above the plasmon, is looked for only where the plasmon lies under 5 eV.", "At 633 nm, by axis, ε is 6.5 + 24i along a, −7.4 + 21i along b and 12 + 29i along c. Depending on the polarisation, it reflects 53% along a, 62% along b and 55% along c, a contrast of 9 points.", "The absorption of a small sphere of it in water has no strong, clear peak between 0.5 and 5 eV, but rises to 57 μm² per μm³ by 5 eV. The sphere's plasmon needs ε₁ near −3.5 and a small ε₂.", "From 1.09 eV to 2.74 eV, ε₁ is negative for one polarisation and positive for another, and that is the widest of several such stretches. But to count as hyperbolic it has to be larger in size than ε₂ in both, and no such range is 0.05 eV wide. Within that stretch it comes nearest at 1.84 eV, where ε is 8.1 + 24i along a, −9.0 + 23i along b and 13 + 27i along c."]}, "run_times": {"this_property": ["Our DFT code, r²SCAN single point with independent-particle optics (14 atoms, 288 k-points, 100 empty bands): 58 min on 4 vCPUs (AMD EPYC)."]}}